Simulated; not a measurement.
{"formula": "Mg3Au", "space_group": "P6_3/mmc", "property": "surface energy and work function", "of": {"face": "(1 0 -1 0)", "terminations": ["Mg2Au, with Mg2Au at 1.35 Å beneath it as cut", "2 Mg, with Mg2Au at 1.35 Å beneath it as cut"]}, "method": {"name": "r²SCAN on a slab", "program": "dft", "known_error": "In our r²SCAN tests, work functions were 0.2 eV too low on average and up to 0.7 (37 faces of 16 crystals), and five elements' mean surface energies within 21% of measurement; compounds' are untested."}, "notes": ["The surface stress is rough: in our test on one face of a metal, it went from 0.8 to 1.9 N/m with the mesh and the thickness.", "The cut breaks 20.2 Mg–Mg (3.00 to 3.07 Å) and 17.7 Mg–Au (2.70 to 3.07 Å) bonds per nm², for the two new faces together.", "The slab's two sides differ, so its energy and stress are their means, and any pair of numbers is in the order of the terminations.", "The slab is bare and stoichiometric. A learned potential (PET-OMat) chose its cut and starting positions, from which r²SCAN relaxed it, with its middle held. A reconstruction may have been missed, and no other thickness was tried.", "The values leave out spin–orbit coupling.", "The remaining notes are on the crystal's structure and ground state.", "A real form can lie above another if it is made at high pressure or temperature. DFT can also misrank two forms, as r²SCAN puts rutile above anatase, and hcp Co above bcc."], "caution": "The crystal's structure or ground state is in some doubt; see the notes after the results.", "structure": {"cell": {"a": 4.675, "c": 8.461}, "sites": [["Mg", "2b", 0, 0, 0.25], ["Mg", "4f", "1/3", "2/3", 0.5771], ["Au", "2c", "1/3", "2/3", 0.25]], "relaxed_in": "r²SCAN", "starting_structure": "a calculated one from the Materials Project", "slab": {"atoms": 24, "thickness_A": 12.1, "surface_cell": {"a": 4.68, "b": 8.46, "gamma": 90.0}}}, "values": {"mean_surface_energy_J_per_m2": 1.05, "work_function_eV": [3.61, 3.45], "mean_tensile_surface_stress_averaged_over_directions_N_per_m": 0.8, "outer_atoms_move_out_from_slab_middle_A": [{"Mg": -0.05, "Au": -0.3}, {"Mg": -0.06}]}, "ground_state": {"method": "r²SCAN", "program": "dft", "energy_above_hull_meV_per_atom": 19, "magnetic_order": "none"}, "notes_on_the_results": {"notes": ["Another cut of this face gives 0.94 J/m².", "The remaining notes are on the crystal's structure and ground state.", "The crystal lies 19 meV per atom above another structure of this formula, a measured one (COD 1510235) in space group P-3c1."]}, "run_times": {"this_property": ["The learned potential PET-OMat, first guess at the structure, which DFT may not use (8 atoms): 10 s on 4 vCPUs (AMD EPYC).", "The learned potential PET-OMat, screening and relaxations of candidate slabs, 4 runs (at most 112 atoms): from 32 s (1 face) to 3.3 min (13 faces) on 16 vCPUs (AMD EPYC), summing to 5.7 min.", "r²SCAN relaxation in a fixed cell, 4 runs (cell with vacuum): from 19 s (24 atoms, 40 k-points, 4 steps) to 32 s (32 atoms, 40 k-points, 5 steps) on 16 vCPUs, summing to 96 s.", "r²SCAN single point, 5 runs: from 13 s (16 atoms, 672 k-points) to 38 s (24 atoms, 72 k-points, cell with vacuum) on 16 vCPUs, summing to 1.8 min.", "r²SCAN single point, 2 runs (8 atoms): 25 s (1,428 k-points) and 39 s (1,296 k-points) on 4 vCPUs (AMD EPYC).", "Together these used 2.5 vCPU-hours.", "These runs were for 4 cuts of its faces together."]}}